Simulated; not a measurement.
{"formula": "Al2S3", "space_group": "I4_1/amd", "property": "dielectric response", "method": {"name": "r²SCAN perturbation theory, at 0 K", "program": "dft", "known_error": "In our tests against measurements, in r²SCAN, electronic permittivities of main-group and closed-shell compounds were typically 4% too high (65 crystals), and static ones under 20 were 4% off (85, mostly measured at room temperature)."}, "notes": ["The indices and the reflectance, at normal incidence, hold well below the gap and above the vibrations, and the polarisability is by Clausius and Mossotti's relation. A single permittivity is a mean over directions, and the single index and the reflectance follow from the mean electronic permittivity. The principal indices are listed lowest first, and the birefringence is their spread.", "Tensors have x along a and y in the plane of a and b, and a Born tensor is that of the atom at its site's listed position, with a row for each direction of the field. An element's sites are numbered in the structure's order.", "The listed frequencies are harmonic, at Γ and transverse, with each degenerate set given once. Stability away from Γ wasn't calculated.", "The remaining notes are on the crystal's structure and ground state.", "The gap in r²SCAN is typically 20 to 30% too narrow, by our tests."], "caution": "Some of these results are doubtful; see the notes after them.", "values": {"static_permittivity": 10.5, "electronic_permittivity": 5.51, "ionic_permittivity": 5.03, "refractive_index": 2.35, "principal_refractive_indices": [2.346, 2.348, 2.348], "birefringence": 0.002, "reflectance_below_the_gap": 0.162, "electronic_polarisability_Å3_per_formula_unit": 13.3, "static_permittivity_tensor": [[10.7, 0, 0], [0, 10.7, 0], [0, 0, 10.2]], "electronic_permittivity_tensor": [[5.51, 0, 0], [0, 5.51, 0], [0, 0, 5.5]], "born_charges_e": [{"site": "Al1", "mean": 2.99, "tensor": [[3.03, 0, 0], [0, 3.45, 0.82], [0, 0.19, 2.49]]}, {"site": "Al2", "mean": 3.02, "tensor": [[3.11, 0, 0], [0, 2.99, 0], [0, 0, 2.95]]}, {"site": "Al3", "mean": 3.01, "tensor": [[2.44, 0, 0], [0, 3.37, 0.41], [0, 0.8, 3.23]]}, {"site": "S1", "mean": -2.09, "tensor": [[-1.79, 0, 0], [0, -2.51, 0.56], [0, 0.48, -1.98]]}, {"site": "S2", "mean": -1.76, "tensor": [[-1.98, 0, 0], [0, -1.54, -0.29], [0, -0.22, -1.75]]}, {"site": "S3", "mean": -2.17, "tensor": [[-1.79, 0, 0], [0, -2.49, 0.38], [0, 0.38, -2.22]]}], "infrared_active_frequencies_cm-1": [83, 132, 140, 170, 181, 183, 195, 197, 252, 268, 272, 282, 295, 296, 315, 345, 348, 370, 381, 384, 397, 419, 425, 446, 470, 470], "permittivity_that_each_adds": [0.03, 0.01, 0.06, 0.0, 0.0, 0.01, 0.09, 0.08, 0.13, 0.02, 0.01, 0.35, 0.69, 0.21, 0.58, 1.14, 0.28, 0.0, 0.12, 0.44, 0.03, 0.29, 0.17, 0.26, 0.0, 0.0], "other_optical_frequencies_cm-1": [107, 122, 122, 124, 127, 147, 155, 161, 169, 181, 181, 182, 183, 190, 195, 195, 197, 199, 204, 204, 205, 208, 213, 237, 239, 242, 247, 254, 255, 266, 281, 284, 285, 290, 293, 304, 309, 313, 318, 332, 337, 340, 341, 346, 346, 347, 351, 374, 394, 407, 410, 411, 414, 414, 418, 421, 438, 460, 464, 475, 502], "highest_polar_longitudinal_frequency_cm-1": 508}, "structure": {"origin_choice": 2, "cell": {"a": 7.049, "c": 29.966}, "sites": [["Al", "8c", 0, 0, 0], ["Al", "8e", 0, 0.25, 0.2047], ["Al", "16h", 0, 0.0204, 0.6683], ["S", "16h", 0, 0.0072, 0.7496], ["S", "16h", 0, 0.013, 0.078], ["S", "16h", 0, 0.0192, 0.4131]], "relaxed_in": "r²SCAN", "starting_structure": "a calculated one from the Materials Project"}, "ground_state": {"method": "r²SCAN", "program": "dft", "energy_above_hull_meV_per_atom": 0, "magnetic_order": "none"}, "notes_on_the_results": {"notes": ["The k-mesh may be coarse for the vibrations. It wasn't refined further, since a small error in their forces would change the static permittivity by under 4%.", "Of the 5.03 that the ions add to the mean permittivity, 1.14 comes from the vibration at 345 cm⁻¹ (kinetic energy 55% Al and 45% S), 0.69 from that at 295 cm⁻¹ (55% S and 45% Al) and 0.58 from that at 315 cm⁻¹ (62% S and 38% Al). The lowest vibration that adds 0.1 or more is at 252 cm⁻¹ (86% S and 14% Al), and adds 0.13. The polar vibrations' mean frequency, weighted by what each adds and taken over inverse squares, is 313 cm⁻¹. That leaves out those under 140 cm⁻¹, which together add only 0.04.", "The lowest optical vibration's kinetic energy is 60% S and 40% Al, and the highest one's 55% Al and 45% S.", "The structure's symmetry forbids piezoelectricity."]}, "run_times": {"this_property": ["r²SCAN DFPT Γ-point phonons, permittivity and Born charges with their ground state (40 atoms, 25 k-points, further k-points of its own for the field's response): 2.0 min on 16 vCPUs (AMD EPYC)."]}}